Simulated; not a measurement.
{"title": "SiCl₂ leaving (*Si)₂(*SiCl)SiCl, with its neighbour's Cl, on Si(100)-(2×1), with one Cl on each dimer atom", "sort": "elimination of a divalent product", "process": "chemical etching, by neutral molecules or atoms in a vacuum, with no ions, light or solvent", "equation": "(*Si)₂(*SiCl)SiCl → the surface without it + SiCl₂(g)", "notation": "A star marks an atom that is bound to the rest of the solid, a dot a dangling bond, and (g) one molecule or atom in the gas.", "surface": "Si(100)-(2×1), with one Cl on each dimer atom.", "series": [{"series": "A surface atom takes its neighbour's end group and leaves with two (the surface: Si(100)-(2×1), with one Cl on each dimer atom; the site: 1; the atom's end groups: Cl; the atom's bonds to the solid: 3; the group that moves: Cl)", "what_changes": "the reacting element", "here": "Si"}, {"series": "A surface atom takes its neighbour's end group and leaves with two (the surface: Si(100)-(2×1), with one Cl on each dimer atom; the site: 1; the atom's end groups: Cl; the atom's bonds to the solid: 3; the group that moves: Cl)", "what_changes": "the atom's replaced neighbours", "here": "none"}, {"series": "A surface atom takes its neighbour's end group and leaves with two (the surface: Si(100)-(2×1), with one Cl on each dimer atom; the site: 1; the atom's end groups: Cl; the atom's bonds to the solid: 3; the group that moves: Cl)", "what_changes": "the O atoms in its back bonds", "here": "0"}, {"series": "A surface atom takes its neighbour's end group and leaves with two (the surface: Si(100)-(2×1), with one Cl on each dimer atom; the site: 1; the atom's end groups: Cl; the atom's bonds to the solid: 3; the group that moves: Cl)", "what_changes": "the dopant", "here": "none"}, {"series": "A surface atom takes its neighbour's end group and leaves with two (the surface: Si(100)-(2×1), with one Cl on each dimer atom; the site: 1; the atom's end groups: Cl; the atom's bonds to the solid: 3; the group that moves: Cl)", "what_changes": "the strain, in %", "here": "0"}, {"series": "A surface atom takes its neighbour's end group and leaves with two (the atom's end groups: Cl; the atom's bonds to the solid: 3; the group that moves: Cl)", "what_changes": "the surface and its site", "here": "Si(100)-(2×1), with one Cl on each dimer atom; site 1; (*Si)₂(*SiCl)SiCl"}, {"series": "A surface atom takes its neighbour's end group and leaves with two (the surface: Si(100)-(2×1), with one X on each dimer atom; the site: 1; the atom's end groups: X; the atom's bonds to the solid: 3; the group that moves: X)", "what_changes": "the halogen X", "here": "Cl"}], "method": {"slab": "The slab was cut from the bulk crystal, with 7 atomic layers and an H-capped back. The lowest 2 layers and their H are held. For this record DFT relaxed all but the 32 held atoms of the slab's 80 (Si₅₆H₁₆Cl₈), in a periodic cell of 10.87 by 10.87 Å at 90° (1.18 nm²) that is 25 Å high.", "dft": "Plane-wave PAW DFT, with a cutoff of 510 eV (around which the plane waves fade out), a 2×2 mesh of k-points shifted from Γ by 0.5 and 0.5 of a step, Gaussian smearing of 0.01 eV and a dipole correction. Each gas is one molecule in a box, at the same cutoff. Structures were converged on r²SCAN+rVV10's own forces, to 0.03 eV/Å unless a doubt says otherwise, by our optimiser, in which a learned potential only chooses the next point. Each energy is then a single point with a search for lower electronic states, magnetic ones included. The values in HSE06-D3(BJ), rev-vdW-DF2 and RPBE are such single points on r²SCAN+rVV10's structures, and not those methods' own minima or saddles. RPBE has no dispersion term, so can put a state that dispersion binds, as it does a large adsorbed molecule, far too high.", "search": "Paths were searched with the potential PET-MAD (PET-MAD-S 1.6, learned from r²SCAN without spin), with D3(BJ) added. From 3 choices of reacting atoms it relaxed 97 poses with the bonds half made, tried to climb from 8 of them to saddles, and drove the bonds from 10 other starts, and found 8 paths, repeats included. The choices were of these sorts: directly; with the two other neighbours drawn together; with the giver drawn towards the vacancy. 4 of the lowest paths were then tried in DFT. The record gives the lowest, preferring those without side reactions. Each saddle has a negative curvature in DFT, and was followed down on both sides. A lower path, or another reaction altogether, may exist. Beside those counts, a second search from 30 new starts, with another learned potential, offered DFT no further path. The lowest product was also sought by a second search, from new starts.", "zero_point_terms": "They are harmonic, from the vibrations of 15 atoms at and around the reacting bonds, with all the others held."}, "known_errors": ["Against seven measured activation energies of eliminations from silanes, halodisilanes and germanes in the gas, r²SCAN+rVV10 with zero-point terms was off by 0.18 eV on average (8%), and missed our mark on the changes between like reactions (0.28 eV off, or about 100% of their mean size). On those molecules ωB97M-V (7%) and CCSD(T) (5%) met our marks. Taking SiF₂, SiCl₂, GeCl₂ or GeBr₂ out of a whole dimer on a perfect (100) terrace needed about twice the energy that their measured desorption temperatures imply (2.1 eV or 93% more, for an assumed prefactor of 10¹⁴ per second), which missed our mark, so a real face probably loses them by another route.", "In a random 44 steps with a whole barrier, a harder search from another seed moved that by a mean 0.04 eV (3%), and lowered no highest saddle by over 0.05 eV, but in two it found only a barrier 0.3 or 0.5 eV (5 or 48%) higher. Of eight with a partial or stray path, it lowered one by 1.05 eV (75% of those barriers' mean). Of 11 with no barrier, it gave a saddle in one. ", "Energies are electronic ones, extrapolated to no smearing, with no zero-point, thermal or entropy terms and no spin–orbit coupling. They hold for this slab and coverage, and the slab's size wasn't varied for this case."], "doubts": ["This takes an atom from a perfect terrace, and leaves its neighbour stranded beside the vacancy. On a real face that neighbour can move away, and atoms at steps and defects can leave first, which weren't calculated.", "Some of these results are doubtful; see the notes after them."], "reacting_bonds": {"mechanism_searched": "The reacting Si atom takes Cl from a neighbour to which it's bonded, and parts from all three of its neighbours.", "site_and_mechanism": "directly", "bonds_to_form": ["Si49–Cl76"], "bonds_to_break": ["Si52–Cl76", "Si49–Si41", "Si49–Si48", "Si49–Si52"]}, "outcome": "One saddle was found on the path. The step's largest rise is from the surface before the step to the products apart.", "values": [{"quantity": "barrier", "definition": "The energy of the saddle less that of the surface before the step.", "eV": {"r²SCAN+rVV10": 5.08, "HSE06-D3(BJ)": 5.08, "rev-vdW-DF2": 4.43, "RPBE": 4.4}, "agreement": "The slab's 3 methods with dispersion span 0.65 eV, or 13% of r²SCAN+rVV10's value.", "zero_point_term_to_add_eV": {"r²SCAN+rVV10": -0.11}}, {"quantity": "reverse barrier", "definition": "The energy of the saddle less that of the path's end.", "eV": {"r²SCAN+rVV10": 0.08, "HSE06-D3(BJ)": 0.11, "rev-vdW-DF2": 0.13, "RPBE": -0.01}, "agreement": "The slab's 3 methods with dispersion span 0.05 eV.", "zero_point_term_to_add_eV": {"r²SCAN+rVV10": 0.0}}, {"quantity": "largest rise", "definition": "Each method's own largest rise from one state to a later one, between the reactants and the products, among the states that it calculated. In r²SCAN+rVV10 it's from the surface before the step to the products apart.", "eV": {"r²SCAN+rVV10": 5.61, "HSE06-D3(BJ)": 5.78, "rev-vdW-DF2": 4.85, "RPBE": 4.41}, "agreement": "The slab's 3 methods with dispersion span 0.93 eV, or 17% of r²SCAN+rVV10's value.", "zero_point_term_to_add_eV": {"r²SCAN+rVV10": -0.12}}, {"quantity": "reaction energy", "definition": "The energy of the products apart less that of the surface before the step. It's negative where the step releases energy. The surface after is the lowest of 3 relaxed forms.", "eV": {"r²SCAN+rVV10": 5.61, "HSE06-D3(BJ)": 5.78, "rev-vdW-DF2": 4.85, "RPBE": 4.01}, "agreement": "The slab's 3 methods with dispersion agree on the sign, and span 0.93 eV, or 17% of r²SCAN+rVV10's value. RPBE, without dispersion, has the same sign as r²SCAN+rVV10.", "zero_point_term_to_add_eV": {"r²SCAN+rVV10": -0.12}}, {"quantity": "reaction energy before anything leaves", "definition": "The energy of the path's end less that of the surface before the step.", "eV": {"r²SCAN+rVV10": 5.0, "HSE06-D3(BJ)": 4.98, "rev-vdW-DF2": 4.29, "RPBE": 4.41}, "agreement": "The slab's 3 methods with dispersion agree on the sign, and span 0.71 eV, or 14% of r²SCAN+rVV10's value. RPBE, without dispersion, has the same sign as r²SCAN+rVV10.", "zero_point_term_to_add_eV": {"r²SCAN+rVV10": -0.11}}, {"quantity": "desorption energy of what leaves", "definition": "The energy of the products apart less that of the path's end. It includes the surface's relaxation afterwards, and no barrier to it was searched for.", "eV": {"r²SCAN+rVV10": 0.6, "HSE06-D3(BJ)": 0.8, "rev-vdW-DF2": 0.56, "RPBE": -0.4}, "agreement": "The slab's 3 methods with dispersion agree on the sign, and span 0.24 eV, or 40% of r²SCAN+rVV10's value. RPBE, without dispersion, has the opposite sign to r²SCAN+rVV10.", "zero_point_term_to_add_eV": {"r²SCAN+rVV10": -0.01}}], "rate_constants": {"about": "log₁₀ of rates in s⁻¹ over one saddle at one site, by harmonic transition-state theory. Each takes its method's energies, and r²SCAN+rVV10's quantum vibrations of the atoms that the zero-point terms cover, with those under 50 cm⁻¹ raised to that. The spread is that of the methods with dispersion. It isn't the whole error, since tunnelling, other paths, anharmonic motion and the other atoms' entropy are left out. None is given where a barrier is too low for the theory, or from a molecule that the method binds by under 3kT. They haven't been checked against measurements, and aren't rates of growth or etching.", "tables": [{"of": "From the surface before the step over the saddle. The products lie above this saddle, so the whole step can be far slower.", "rates": [{"celsius": 25, "log10_per_second": {"r²SCAN+rVV10": -70.6, "HSE06-D3(BJ)": -70.7, "rev-vdW-DF2": -59.6, "RPBE": -59.1}, "spread_in_decades": 11.1}, {"celsius": 250, "log10_per_second": {"r²SCAN+rVV10": -34.0, "HSE06-D3(BJ)": -34.0, "rev-vdW-DF2": -27.7, "RPBE": -27.4}, "spread_in_decades": 6.3}, {"celsius": 600, "log10_per_second": {"r²SCAN+rVV10": -14.5, "HSE06-D3(BJ)": -14.5, "rev-vdW-DF2": -10.7, "RPBE": -10.5}, "spread_in_decades": 3.8}]}, {"of": "Backwards from the path's end over the saddle.", "rates": [{"celsius": 25, "log10_per_second": {"r²SCAN+rVV10": 10.5, "HSE06-D3(BJ)": 10.0, "rev-vdW-DF2": 9.5, "RPBE": null}, "spread_in_decades": 1.0}, {"celsius": 250, "log10_per_second": {"r²SCAN+rVV10": 11.0, "HSE06-D3(BJ)": 10.8, "rev-vdW-DF2": 10.5, "RPBE": null}, "spread_in_decades": 0.5}, {"celsius": 600, "log10_per_second": {"r²SCAN+rVV10": 11.4, "HSE06-D3(BJ)": 11.2, "rev-vdW-DF2": 11.0, "RPBE": null}, "spread_in_decades": 0.4}]}]}, "notes": ["A product with just the named bonds changed has the same energy within 1 meV, so the surface after the step is taken as its mirror image, with no more broken bonds than that.", "HSE06-D3(BJ)'s values are less sure, since the program warned of the saddle and the path's end (dispersion reference change).", "D3's coefficients for Si switch near these structures, by a step of about 0.05 eV for each such atom, so HSE06-D3(BJ)'s values, and any that build on them, are less sure."], "states": {"about": "All of these are r²SCAN+rVV10's, unless a key names another method. An atom's number is its place in the cell, and a bonded neighbour is any atom within about 1.3 times the sum of the covalent radii, which at a saddle can be a mere contact. Energies count from the surface before the step, with any arriving gas far away. An imaginary wavenumber is from DFT's curvature along a direction that the optimiser's model gave, so its size is a lower limit. Bader's charges are left out where their basins were doubtful, and on a slab with covalent bonds between like atoms, where their signs can mislead. Löwdin's are on another scale, and are too positive by the electrons that their orbitals miss, as their mean shows. A slab's gap and edges are those of the whole thin slab at its k-points, surface states and underside included, so they aren't the material's own. Those points omit Γ, so they can overstate even the slab's gap, and serve only to compare states. Where a molecule has no bound empty level, its LUMO is a state of its box. The dipole is the whole cell's, and is positive where its positive end is on top.", "in_order": [{"state": "the surface before the step", "is": "a minimum", "energy_eV": 0.0, "lengths_Å": {"Si49–Cl76": 3.67, "Si52–Cl76": 2.06, "Si49–Si41": 2.36, "Si49–Si48": 2.36, "Si49–Si52": 2.42}, "bonded_neighbours_Å": {"Si41": "Si37 2.35, Si49 2.36, Si50 2.36, Si34 2.37", "Si48": "Si36 2.35, Si49 2.36, Si56 2.36, Si33 2.37", "Si49": "Cl73 2.06, Si48 2.36, Si41 2.36, Si52 2.42", "Si52": "Cl76 2.06, Si44 2.36, Si43 2.36, Si49 2.42", "Cl76": "Si52 2.06"}, "loewdin_charges_e": {"Si41": -0.01, "Si48": -0.01, "Si49": 0.37, "Si52": 0.37, "Cl76": -0.19, "mean of all atoms": 0.04}, "gap_eV": {"r²SCAN+rVV10": 1.5, "HSE06-D3(BJ)": 1.95}, "band_edges_from_the_vacuum_eV": {"r²SCAN+rVV10": {"highest_filled": -6.22, "lowest_empty": -4.71}, "HSE06-D3(BJ)": {"highest_filled": -6.55, "lowest_empty": -4.6}}, "dipole_e_Å": -0.66}, {"state": "the path's start", "is": "a minimum", "energy_eV": 0.0, "lengths_Å": {"Si49–Cl76": 3.67, "Si52–Cl76": 2.06, "Si49–Si41": 2.35, "Si49–Si48": 2.35, "Si49–Si52": 2.42}}, {"state": "the saddle", "is": "a saddle", "energy_eV": 5.08, "lengths_Å": {"Si49–Cl76": 2.08, "Si52–Cl76": 3.44, "Si49–Si41": 4.29, "Si49–Si48": 3.01, "Si49–Si52": 4.14}, "angles_deg": {"Si52–Cl76–Si49": 94, "Si41–Si49–Cl76": 88, "Si48–Si49–Cl76": 107, "Si52–Si49–Cl76": 56}, "imaginary_wavenumber_per_cm": 25, "bonded_neighbours_Å": {"Si41": "Si37 2.37, Si34 2.37, Si50 2.45", "Si48": "Si36 2.42, Si33 2.42, Si56 2.48", "Si49": "Cl73 2.07, Cl76 2.08, Cl80 2.42", "Si52": "Si43 2.31, Si44 2.36", "Cl76": "Si49 2.08"}, "loewdin_charges_e": {"Si41": -0.02, "Si48": 0.07, "Si49": 0.61, "Si52": 0.11, "Cl76": -0.19, "mean of all atoms": 0.04}, "gap_eV": {"r²SCAN+rVV10": 0.6, "HSE06-D3(BJ)": 0.92}, "dipole_e_Å": -0.55, "other_bonds_since_the_reactants": "Si49–Cl80 formed"}, {"state": "the path's end", "is": "a minimum", "energy_eV": 5.0, "lengths_Å": {"Si49–Cl76": 2.1, "Si52–Cl76": 3.97, "Si49–Si41": 4.54, "Si49–Si48": 3.53, "Si49–Si52": 5.1}, "bonded_neighbours_Å": {"Si41": "Si37 2.36, Si34 2.39, Si50 2.47", "Si48": "Si36 2.37, Si33 2.39, Si56 2.47", "Si49": "Cl73 2.09, Cl76 2.10", "Si52": "Si43 2.36, Si44 2.36", "Cl76": "Si49 2.10"}, "loewdin_charges_e": {"Si41": 0.04, "Si48": 0.02, "Si49": 0.5, "Si52": 0.12, "Cl76": -0.22, "mean of all atoms": 0.04}, "gap_eV": {"r²SCAN+rVV10": 0.75, "HSE06-D3(BJ)": 1.11}, "dipole_e_Å": -0.71}, {"state": "the surface after the step", "is": "a minimum", "bonded_neighbours_Å": {"Si41": "Si50 2.36, Si52 2.36, Si34 2.36, Si37 2.39", "Si48": "Si56 2.36, Si52 2.36, Si33 2.36, Si36 2.39", "Si52": "Si48 2.36, Si41 2.36"}, "loewdin_charges_e": {"Si41": 0.0, "Si48": 0.0, "Si52": 0.11, "mean of all atoms": 0.04}, "gap_eV": {"r²SCAN+rVV10": 0.77, "HSE06-D3(BJ)": 1.14}, "band_edges_from_the_vacuum_eV": {"r²SCAN+rVV10": {"highest_filled": -6.05, "lowest_empty": -5.28}, "HSE06-D3(BJ)": {"highest_filled": -6.33, "lowest_empty": -5.19}}, "dipole_e_Å": -0.61, "other_bonds_since_the_reactants": "Si41–Si52 and Si48–Si52 formed, and Si43–Si52 and Si44–Si52 parted"}, {"state": "the leaving gas", "is": "a molecule of SiCl₂", "lengths_Å": {"Si49–Cl76": 2.08}, "bonded_neighbours_Å": {"Si49": "Cl76 2.08, Cl73 2.08", "Cl76": "Si49 2.08"}, "loewdin_charges_e": {"Si49": 0.6, "Cl76": -0.2, "mean of all atoms": 0.06}, "homo_lumo_gap_eV": {"r²SCAN+rVV10": 3.3, "HSE06-D3(BJ)": 4.12}}]}, "structures": {"about": "Positions in Å of the reacting groups and the atoms that hold them, with the vacuum along +z. The minima and saddles are r²SCAN+rVV10's. The slab is periodic in its plane, so two bonded atoms may be printed a cell apart.", "the path's start": "Si33 0.00 5.44 12.47; Si34 2.72 8.15 12.47; Si36 2.72 2.72 12.24; Si37 5.44 5.44 12.24; Si41 4.14 6.73 13.72; Si43 4.01 1.42 13.72; Si44 6.73 4.14 13.72; Si48 1.42 4.01 13.72; Si49 3.22 4.93 14.93; Si50 5.94 7.65 14.94; Si52 4.93 3.22 14.94; Si56 0.50 2.21 14.94; Cl73 2.71 5.44 16.86; Cl76 5.42 2.73 16.87; Cl80 0.01 2.71 16.87", "the saddle": "Si33 0.04 5.46 12.55; Si34 2.69 8.13 12.45; Si36 2.78 2.85 12.33; Si37 5.36 5.42 12.26; Si41 3.80 6.45 13.71; Si43 4.12 1.38 13.68; Si44 6.66 4.03 13.70; Si48 1.74 4.37 13.89; Si49 1.40 4.78 16.85; Si50 5.69 7.46 14.89; Si52 4.68 3.34 14.78; Si56 0.65 2.31 14.74; Cl73 0.36 5.52 18.49; Cl76 3.14 4.12 17.75; Cl80 0.13 2.73 16.80", "the path's end": "Si33 0.02 5.47 12.49; Si34 2.68 8.12 12.47; Si36 2.76 2.81 12.28; Si37 5.36 5.39 12.27; Si41 3.83 6.44 13.73; Si43 4.13 1.46 13.71; Si44 6.68 4.03 13.71; Si48 1.69 4.33 13.75; Si49 0.64 5.64 16.86; Si50 5.73 7.49 14.91; Si52 4.78 3.37 14.93; Si56 0.69 2.38 14.87; Cl73 -0.04 5.53 18.82; Cl76 2.69 5.87 17.21; Cl80 0.18 2.69 16.87"}, "notes_on_the_results": {"doubts": ["By the surface after the step, Si43–Si52 and Si44–Si52 parted too. The equation doesn't show that, and the energies include it."]}, "run_times": ["search for the step's paths with the learned potential PET-MAD and D3(BJ) (80 atoms): 1,600 s on 16 vCPUs (AMD EPYC).", "starts for a second search with the learned potential PET-MAD and D3(BJ) (80 atoms): 197 s on 8 vCPUs (AMD EPYC).", "searches for saddles and their ends with a learned potential, and not DFT (80 atoms): 80 s on one shared H100.", "r²SCAN+rVV10 relaxation, with the learned potential PET-MAD choosing the steps, 6 runs (77 to 80 atoms): 23 to 68 s each on 16 vCPUs (AMD EPYC).", "r²SCAN+rVV10 single point, with a search for lower electronic states, 10 runs (77 to 80 atoms): 41 to 205 s each on 16 vCPUs (AMD EPYC).", "r²SCAN+rVV10 search for saddles and their ends in the DFT code, with the learned potential PET-MAD choosing the steps (80 atoms): 1,794 s on 16 vCPUs (AMD EPYC).", "search for the lowest product with the learned potential PET-MAD and D3(BJ) (80 atoms): 136 s on 16 vCPUs (Intel Xeon).", "first guesses at the step's saddles with the learned potential PET-MAD and D3(BJ) (80 atoms): 161 s on 16 vCPUs (Intel Xeon).", "relaxations with a learned potential, and not DFT (77 atoms): 5 s on one shared H100.", "checks of the proposed structures with the learned potential PET-MAD and D3(BJ) (80 atoms): 22 s on 8 vCPUs (AMD EPYC).", "r²SCAN+rVV10 relaxation of a molecule in the DFT code, with the learned potential PET-MAD choosing the steps (3 atoms): 16 s on 8 vCPUs (AMD EPYC).", "r²SCAN+rVV10 single point of a molecule in the DFT code, with a search for lower electronic states (3 atoms): 17 s on 8 vCPUs (AMD EPYC).", "rev-vdW-DF2 single point, with a search for lower electronic states, 2 runs (77 to 80 atoms): 45 to 55 s each on 16 vCPUs (AMD EPYC).", "RPBE single point, with a search for lower electronic states, 2 runs (77 to 80 atoms): 25 to 33 s each on 16 vCPUs (AMD EPYC).", "HSE06-D3(BJ) single point, with a search for lower electronic states (77 atoms): 16 s on one H200.", "rev-vdW-DF2 single point of a molecule in the DFT code, with a search for lower electronic states (3 atoms): 15 s on 8 vCPUs (AMD EPYC).", "RPBE single point of a molecule in the DFT code, with a search for lower electronic states (3 atoms): 7 s on 8 vCPUs (AMD EPYC).", "HSE06-D3(BJ) single point of a molecule in the DFT code, with a search for lower electronic states (3 atoms): 15 s on 8 vCPUs (AMD EPYC).", "HSE06-D3(BJ) single point, with a search for lower electronic states (80 atoms): 18 s on one H100.", "rev-vdW-DF2 single points on 3 structures in the DFT code, with a search for lower electronic states (80 atoms): 170 s on 16 vCPUs (AMD EPYC).", "RPBE single points on 3 structures in the DFT code, with a search for lower electronic states (80 atoms): 100 s on 16 vCPUs (AMD EPYC).", "HSE06-D3(BJ) single points on 3 structures in the DFT code, with a search for lower electronic states (80 atoms): 59 s on one H200.", "r²SCAN+rVV10 force constants by finite differences in the DFT code, 4 runs (77 to 80 atoms): 754 to 1,170 s each on 16 vCPUs (AMD EPYC 9755).", "r²SCAN+rVV10 force constants by finite differences in the DFT code (3 atoms): 39 s on 8 vCPUs (AMD EPYC)."]}